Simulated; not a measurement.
{"formula": "CaBi2O6", "space_group": "P-31m", "property": "effective masses", "method": {"name": "r²SCAN without spin–orbit coupling or phonons, as the bare bands' conductivity masses, averaged over each edge's carriers at 300 K", "program": "The DFT code and BoltzTraP2 26.3.1"}, "notes": ["A carrier's mass is the harmonic mean over directions.", "The distance to the next band is the least at one k-point, among the states within 0.1 eV of the edge.", "Spin–orbit coupling on its heavy atoms can change the masses markedly.", "Coordinates of k are in the reciprocal axes of the conventional cell.", "The remaining notes are on the crystal's structure and ground state.", "The gap in r²SCAN is typically 20 to 30% too narrow, by our tests."], "caution": "Some of these results are doubtful; see the notes after them.", "structure": {"cell": {"a": 5.534, "c": 5}, "sites": [["Ca", "1a", 0, 0, 0], ["Bi", "2d", "1/3", "2/3", 0.5], ["O", "6k", 0.36, 0, 0.2713]], "relaxed_in": "r²SCAN", "starting_structure": "a calculated one from the Open Quantum Materials Database"}, "values": {"electron_mass_mₑ": 0.4, "electron_masses_by_direction_mₑ": {"in the ab plane": 0.37, "along c": 0.47}, "electron_density_of_states_mass_mₑ": 0.38, "effective_density_of_conduction_states_at_300_K_per_cm3": 6e+18, "conduction_bottom_at": "Γ", "distance_to_the_next_conduction_band_eV": 2.21, "hole_mass_mₑ": 5.0, "hole_masses_by_direction_mₑ": {"in the ab plane": 12, "along c": 2.3}, "hole_density_of_states_mass_mₑ": 9.3, "effective_density_of_valence_states_at_300_K_per_cm3": 7.1e+20, "valence_top_at": "near k = (0.34, 0.32, 0.26)", "distance_to_the_next_valence_band_eV": 0.1}, "ground_state": {"method": "r²SCAN", "program": "dft", "energy_above_hull_meV_per_atom": 28, "magnetic_order": "none"}, "notes_on_the_results": {"notes": ["The remaining notes are on the crystal's structure and ground state.", "Learned potentials relaxed some other structures of this formula and put them higher, and DFT didn't calculate them, so one may still be lower."], "on_the_method": {"known_error": "We have no test on bands as narrow as its holes', whose masses depend strongly on the functional, and whose real carriers often hop as small polarons, while in our tests the electrons' masses of 12 semiconductors were 8% off HSE06's."}}, "run_times": {"this_property": ["r²SCAN single point with band energies, 3 runs (9 atoms, 80 k-points): from 3 s (bands at 1 k-point) to 14 s (bands at 181 k-points) on 4 vCPUs, summing to 25 s.", "r²SCAN single point with band energies, 3 runs (9 atoms, 80 k-points): from 5 s (bands at 288 k-points) to 8 s (bands at 320 k-points) on 16 vCPUs (AMD EPYC), summing to 19 s.", "BoltzTraP2, band interpolation and Boltzmann transport (9 atoms, 5 bands, 499 irreducible k-points): 12 s on 4 vCPUs (AMD EPYC).", "Together these used 7.5 vCPU-minutes."]}}